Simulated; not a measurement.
{"material": "amorphous Al₅₅Hf₄₀Sr₅ oxide", "family": "amorphous high-κ oxides", "design": {"base": "Al", "second": "Hf", "second_percent": 40, "third": "Sr", "third_percent": 5, "fourth": null, "fourth_percent": 0, "nitrogen": 0}, "nominal_atomic_percent": {"Al": 20.56, "Hf": 14.95, "O": 62.62, "Sr": 1.87}, "method": "One cell of this glass, which learned potentials quenched from the melt and DFT then relaxed. One cell's values scatter about the glass's. Springs kept the hot anions from pairing. So fast a quench leaves more disorder than a real glass has, and the composition may really crystallise or unmix. VASP then calculated the cells in r²SCAN+rVV10 at one k-point, without spin. A cell counts as relaxed if no force is over 0.15 eV/Å. A learned potential proposes how the ions follow a strain or a field, and directions in which it slides are pinned. That can leave one cell's modulus a fifth too high. The moduli are Voigt's averages, an upper bound. Neighbours are counted within 1.32 times the cation's usual distance to its three nearest anions, and their means are over the cations. The mean bond length averages each kind of bond's median. The formation energy is from the elements' crystals and molecules, whose runs had their own cutoff and k-meshes, with no correction. The electrons' responses are plain r²SCAN's. The spectrum is of independent electrons on a finer mesh, with the empty bands raised by HSE06's shift. Tauc's line is fitted where α is 30,000 to 200,000 per cm, and no gap is given where it ends well below the cells' lowest transitions. The index is at 633 nm, from ε∞ in a finite field, with that spectrum's dispersion.", "check_against_measurements": {"summary": "Against measurements on dense films and bulk glasses of oxides and oxynitrides, this method's mean error, and its root-mean-square error in a change, were: density 1% low and 5% (45 cases); Young's modulus 18% low and 21% (29 cases); index 1% high and 3% (34 cases); dielectric constant κ 3% low and 37% (76 cases); Tauc gap 13% low and 23% (31 cases, and 1 with no value). Over amorphous materials of all sorts, they were 1% high and 2% for 50 bond lengths, and 1% high and 13% for 53 coordination numbers. No formation energy or thermal conductivity was compared.", "properties": {"density": {"bar": "met", "least_change_taken_as_resolved": "12%"}, "Young's modulus": {"bar": "missed, with an error in a change of 21% (23% among films), against a bar of 11% and 64% for predicting no change", "least_change_taken_as_resolved": "26%"}, "refractive index": {"bar": "missed, with an error in a change of 4.1% among films, against a bar of 3.5% and 19% for predicting no change", "least_change_taken_as_resolved": "7%"}, "dielectric constant κ": {"bar": "missed, with an error in a change of 37% (45% among films), against a bar of 15% and 90% for predicting no change", "least_change_taken_as_resolved": "57%"}, "Tauc gap": {"bar": "missed, with an error in a change of 23%, against a bar of 9% and 39% for predicting no change", "least_change_taken_as_resolved": "26%"}, "mean bond length": {"bar": "missed, with an error in a change of 2.7% among films, against a bar of 2% and 22% for predicting no change", "least_change_taken_as_resolved": "4%"}, "mean coordination number": {"bar": "missed, with an error in a change of 13% (15% among films), against a bar of 10% and 69% for predicting no change", "least_change_taken_as_resolved": "17%"}}}, "atoms_in_the_cell": {"Al": 20, "Hf": 15, "O": 62, "Sr": 2}, "density_g_per_cm3": 6.33, "youngs_modulus_gpa": 142.777, "mean_coordination": 5.541, "mean_bond_length_angstrom": 2.017, "formation_energy_ev_per_atom": -3.419, "static_dielectric_constant": 12.601, "refractive_index": 1.885, "tauc_gap_ev": 5.499, "bulk_modulus_gpa": 127.269, "shear_modulus_gpa": 54.37, "electronic_dielectric_constant": 3.471, "hse06_gap_between_levels_at_gamma_ev": 5.246, "failures": [], "structure_from_the_learned_potential": {"cubic_cell_side_angstrom": 10.494, "positions_angstrom": {"Al": [[9.624, 6.114, 0.278], [2.663, 9.099, 6.678], [4.328, 1.492, 2.1], [6.088, 1.598, 4.552], [0.51, 3.827, 9.698], [9.73, 1.495, 1.177], [0.818, 9.131, 10.307], [7.557, 0.017, 2.4], [1.309, 1.185, 8.098], [3.829, 4.381, 4.971], [5.396, 9.95, 10.342], [0.007, 4.483, 2.493], [1.44, 1.779, 2.877], [1.566, 0.287, 4.861], [3.355, 7.486, 10.302], [0.077, 9.118, 2.371], [3.29, 9.02, 2.137], [5.105, 2.632, 10.138], [1.383, 6.781, 8.146], [8.619, 1.586, 6.519]], "Hf": [[5.031, 6.304, 2.676], [0.444, 3.63, 5.667], [6.358, 3.62, 6.791], [2.772, 4.511, 1.527], [8.072, 3.315, 9.504], [1.844, 6.815, 4.473], [9.85, 9.137, 7.313], [3.205, 3.955, 8.245], [8.214, 8.794, 0.111], [4.233, 0.998, 7.205], [4.807, 9.411, 4.486], [6.714, 9.284, 7.173], [6.091, 6.37, 9.737], [5.62, 6.625, 5.918], [8.593, 6.136, 7.67]], "O": [[0.3, 7.789, 3.643], [10.125, 10.31, 0.777], [0.239, 2.699, 2.056], [9.71, 2.46, 10.195], [0.913, 9.792, 6.136], [8.425, 1.511, 2.307], [0.8, 0.12, 3.255], [1.89, 7.42, 6.561], [4.38, 8.494, 6.453], [7.694, 2.324, 7.847], [0.893, 4.797, 0.65], [7.508, 2.424, 5.346], [6.96, 10.336, 0.739], [10.353, 1.924, 6.869], [9.518, 4.836, 9.417], [6.43, 0.014, 3.714], [2.664, 2.366, 7.096], [4.671, 1.126, 0.383], [2.833, 8.444, 3.915], [8.771, 7.708, 6.367], [7.226, 5.275, 6.201], [5.598, 2.259, 2.976], [1.916, 7.907, 9.414], [1.617, 2.562, 9.227], [4.048, 4.472, 3.104], [1.6, 5.083, 8.554], [5.496, 10.31, 8.518], [2.811, 2.417, 1.998], [2.141, 4.688, 5.542], [10.227, 7.31, 8.28], [3.947, 9.04, 0.412], [3.225, 0.027, 5.493], [9.849, 4.135, 4.125], [8.414, 10.364, 6.412], [10.12, 7.837, 0.491], [4.189, 6.44, 9.176], [6.076, 5.678, 1.125], [6.47, 8.332, 5.238], [9.848, 4.861, 6.794], [8.246, 9.334, 8.678], [4.929, 2.85, 5.436], [2.752, 10.409, 7.977], [6.941, 4.778, 8.606], [6.669, 3.03, 0.281], [5.721, 0.386, 5.977], [5.015, 2.627, 8.329], [6.413, 5.903, 4.004], [0.429, 10.184, 8.805], [6.533, 7.272, 7.722], [8.17, 6.782, 9.908], [3.341, 6.47, 1.292], [1.662, 8.985, 1.419], [3.831, 3.871, 10.26], [3.966, 6.273, 4.717], [1.514, 5.289, 3.03], [6.242, 8.284, 10.256], [8.632, 9.055, 2.388], [4.564, 4.85, 6.811], [4.988, 8.286, 2.749], [9.137, 5.381, 1.807], [1.505, 2.062, 4.607], [3.764, 0.069, 2.9]], "Sr": [[8.489, 7.167, 4.022], [7.407, 3.794, 2.715]]}}, "structure_relaxed_by_dft": {"cubic_cell_side_angstrom": 10.477, "positions_angstrom": {"Al": [[9.623, 6.093, 0.28], [2.666, 9.084, 6.683], [4.314, 1.486, 2.094], [6.078, 1.594, 4.542], [0.511, 3.824, 9.673], [9.714, 1.498, 1.175], [0.812, 9.12, 10.291], [7.536, 0.02, 2.387], [1.314, 1.186, 8.088], [3.819, 4.367, 4.961], [5.379, 9.932, 10.313], [0.001, 4.486, 2.501], [1.436, 1.78, 2.87], [1.583, 0.273, 4.837], [3.346, 7.471, 10.282], [0.074, 9.1, 2.364], [3.28, 9.002, 2.134], [5.098, 2.626, 10.122], [1.373, 6.771, 8.137], [8.613, 1.58, 6.5]], "Hf": [[5.012, 6.289, 2.669], [0.463, 3.614, 5.669], [6.362, 3.61, 6.776], [2.751, 4.5, 1.525], [8.06, 3.3, 9.489], [1.838, 6.805, 4.477], [9.834, 9.127, 7.297], [3.215, 3.967, 8.247], [8.193, 8.77, 0.107], [4.23, 1.007, 7.188], [4.803, 9.39, 4.478], [6.704, 9.265, 7.161], [6.084, 6.35, 9.708], [5.606, 6.605, 5.915], [8.584, 6.125, 7.662]], "O": [[0.29, 7.774, 3.642], [10.114, 10.299, 0.778], [0.236, 2.708, 2.053], [9.709, 2.452, 10.172], [0.92, 9.785, 6.127], [8.403, 1.514, 2.296], [0.789, 0.122, 3.246], [1.883, 7.414, 6.557], [4.381, 8.476, 6.45], [7.695, 2.317, 7.826], [0.872, 4.809, 0.647], [7.504, 2.417, 5.33], [6.938, 10.311, 0.732], [10.346, 1.916, 6.869], [9.497, 4.824, 9.395], [6.414, 0.011, 3.702], [2.665, 2.386, 7.08], [4.654, 1.119, 0.376], [2.821, 8.439, 3.909], [8.753, 7.699, 6.353], [7.225, 5.267, 6.188], [5.583, 2.254, 2.968], [1.91, 7.901, 9.396], [1.631, 2.565, 9.217], [4.033, 4.46, 3.1], [1.591, 5.076, 8.552], [5.486, 10.302, 8.501], [2.805, 2.42, 1.987], [2.135, 4.704, 5.539], [10.204, 7.304, 8.275], [3.94, 9.021, 0.413], [3.233, 0.021, 5.49], [9.844, 4.122, 4.133], [8.403, 10.345, 6.391], [10.096, 7.824, 0.485], [4.164, 6.403, 9.154], [6.075, 5.672, 1.123], [6.459, 8.313, 5.231], [9.849, 4.849, 6.793], [8.235, 9.32, 8.66], [4.921, 2.842, 5.425], [2.747, 10.406, 7.968], [6.935, 4.762, 8.588], [6.661, 3.019, 0.285], [5.722, 0.392, 5.966], [5.013, 2.633, 8.319], [6.39, 5.878, 4.005], [0.426, 10.169, 8.793], [6.528, 7.251, 7.713], [8.152, 6.758, 9.896], [3.338, 6.462, 1.29], [1.658, 8.958, 1.416], [3.835, 3.87, 10.261], [3.95, 6.273, 4.706], [1.511, 5.288, 3.028], [6.22, 8.266, 10.219], [8.609, 9.039, 2.372], [4.567, 4.841, 6.79], [4.983, 8.271, 2.744], [9.112, 5.38, 1.816], [1.521, 2.057, 4.6], [3.744, 0.071, 2.898]], "Sr": [[8.46, 7.156, 4.009], [7.387, 3.795, 2.722]]}}, "run_times": ["melt and quench on the learned potential PET-MAD-S 1.6 (with VASP's single points, to correct its pressure), 6 runs (99 to 104 atoms): 2,750 to 7,902 s each on 4 vCPUs (AMD EPYC, Intel Xeon).", "r²SCAN+rVV10 relaxation in VASP, 6 runs (99 to 104 atoms): 269 to 944 s each on 16 vCPUs (AMD EPYC, Intel Xeon).", "r²SCAN response to a field in VASP, 4 runs (99 to 104 atoms): 1,015 to 1,856 s each on 16 vCPUs (AMD EPYC, Intel Xeon).", "r²SCAN+rVV10 force constants in VASP, 4 runs (99 to 104 atoms): 782 to 1,165 s each on 16 vCPUs (AMD EPYC).", "r²SCAN+rVV10 elastic constants in VASP, 6 runs (99 to 104 atoms): 1,136 to 4,214 s each on 16 vCPUs (AMD EPYC, Intel Xeon).", "HSE06 levels in VASP, 4 runs (99 to 104 atoms): 150 to 275 s each on 16 vCPUs (AMD EPYC).", "r²SCAN optical spectrum in VASP, 4 runs (99 to 104 atoms): 363 to 706 s each on 16 vCPUs (AMD EPYC, Intel Xeon)."]}